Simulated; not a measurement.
{"formula": "Ba7Ti(BO3)6", "space_group": "R-3", "property": "electric field gradients and quadrupole couplings", "method": {"name": "r²SCAN", "program": "dft", "known_error": "In our tests on 74 crystals, 83 quadrupole couplings of various elements lay typically 10% from the measured ones, and within 25% four times in five, though small ones can be far off."}, "notes": ["The gradients are for atoms at rest. Vzz is the tensor's principal value of largest size. A coupling is the size of eQVzz/h, for the isotope's tabulated quadrupole moment Q (Stone, IAEA, INDC(NDS)-0833, 2021). A site's number counts its element's sites in the structure's order.", "The remaining notes are on the crystal's structure and ground state.", "In a wide-gap oxide of Ti, V, Nb, Ta, Mo or W, the gap in r²SCAN is typically 0 to 15% below the measured edge of absorption, by our tests."], "values": {"sites": {"Ba1": {"Vzz_1e21_V_per_m2": -7.62, "asymmetry": 0.0, "isotope": "137Ba", "quadrupole_coupling_size_MHz": 43.5, "highest_NQR_line_MHz": 21.8}, "Ba2": {"Vzz_1e21_V_per_m2": -16.2, "asymmetry": 0.62, "isotope": "137Ba", "quadrupole_coupling_size_MHz": 92.7, "highest_NQR_line_MHz": 49.3}, "Ti": {"Vzz_1e21_V_per_m2": 0.38, "asymmetry": 0.0, "isotope": "49Ti", "quadrupole_coupling_size_MHz": 2.26, "highest_NQR_line_MHz": 0.485}, "B": {"Vzz_1e21_V_per_m2": 2.55, "asymmetry": 0.39, "Vzz_axis": "at 90° to its shortest bond (to O)", "isotope": "11B", "quadrupole_coupling_size_MHz": 2.51, "highest_NQR_line_MHz": 1.28}, "O1": {"Vzz_1e21_V_per_m2": -5.88, "asymmetry": 0.45, "isotope": "17O", "quadrupole_coupling_size_MHz": 3.64, "highest_NQR_line_MHz": 1.05}, "O2": {"Vzz_1e21_V_per_m2": 5.88, "asymmetry": 0.79, "isotope": "17O", "quadrupole_coupling_size_MHz": 3.64, "highest_NQR_line_MHz": 0.998}, "O3": {"Vzz_1e21_V_per_m2": -6.31, "asymmetry": 0.63, "isotope": "17O", "quadrupole_coupling_size_MHz": 3.91, "highest_NQR_line_MHz": 1.1}}}, "structure": {"cell": {"a": 13.055, "c": 9.579}, "sites": [["Ba", "3a", 0, 0, 0], ["Ba", "18f", 0.0403, 0.4707, 0.3031], ["Ti", "3b", 0, 0, 0.5], ["B", "18f", 0.0595, 0.1908, 0.2521], ["O", "18f", 0.0079, 0.2544, 0.2098], ["O", "18f", 0.0362, 0.1411, 0.388], ["O", "18f", 0.0386, 0.8633, 0.1707]], "relaxed_in": "r²SCAN", "starting_structure": "a guess, made by putting other elements into another crystal's structure, and relaxing or resizing it with learned potentials"}, "ground_state": {"method": "r²SCAN", "program": "dft", "energy_above_hull_meV_per_atom": 0, "magnetic_order": "none"}, "notes_on_the_results": {"notes": ["By Löwdin's projections, B's p orbital along the axis of Vzz holds 0.56 electrons, and the two across it 0.65 each on average. These counts move charge from anions to cations, so they compare only between sites with like neighbours, and to about 0.03 electron. In our tests an imbalance of under 0.2 electron followed the gradient poorly."]}, "run_times": {"this_property": ["r²SCAN single point with electric field gradients (32 atoms, 100 k-points): 10 s on 16 vCPUs (AMD EPYC).", "r²SCAN single point (32 atoms, 100 k-points): 18 s on 16 vCPUs (AMD EPYC).", "Together these used 7.5 vCPU-minutes."]}}